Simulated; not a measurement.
{"formula": "ZnGa4Al", "space_group": "C2/c", "property": "Bader charges", "method": {"name": "r²SCAN, with Bader's analysis of the density", "program": "our DFT code", "known_error": "In our tests on over 100 crystals, our DFT code's and VASP's mean charges of an element differed by 0.01 e in the median, and by about 0.3 e at most, in perchlorates, where our DFT code's match a calculation with all the electrons."}, "notes": ["Sites are numbered by element in the order of the structure's list, and are given only where an element's atoms differ by 0.05 e or more.", "A Bader charge is not an oxidation state: in a salt it's usually smaller, and in an alloy it also counts how the atoms share the space.", "Our own script averages the atoms' charges, and gives any maximum of the density on a bond between two like atoms of a non-metal or metalloid to those atoms.", "Electrons between the atoms, as in an electride, count as an atom's unless the density has a maximum there."], "caution": "The crystal's structure or ground state is in some doubt; see the notes after the results.", "structure": {"cell": {"a": 7.781, "b": 14.654, "c": 4.116, "beta": 116.37}, "sites": [["Zn", "4e", 0, 0.0589, 0.25], ["Ga", "8f", 0.1358, 0.2121, 0.6344], ["Ga", "8f", 0.2082, 0.4333, 0.9306], ["Al", "4e", 0, 0.3667, 0.25]], "relaxed_in": "r²SCAN", "starting_structure": "a calculated one from the Alexandria database"}, "values": {"mean_charges_e": {"Zn": 0.02, "Ga": -0.24, "Al": 0.93}, "charges_of_unlike_sites_e": {"Ga1": -0.19, "Ga2": -0.29}, "mean_basin_volumes_Å3": {"Zn": 15.5, "Ga": 19.2, "Al": 12.9}}, "ground_state": {"method": "r²SCAN", "program": "our DFT code", "energy_above_hull_meV_per_atom": 120, "magnetic_order": "none"}, "notes_on_the_results": {"notes": ["The remaining notes are on the crystal's structure and ground state.", "The crystal's relaxation moved far from the starting structure."]}, "run_times": {"this_property": ["Our DFT code, r²SCAN single point with Bader charges (12 atoms, 420 k-points): 22 s on 16 vCPUs (Intel Xeon)."]}}